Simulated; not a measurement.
{"conductor": "WC (WC type)", "boundary": "(21-34) twin boundary", "disorientation_deg": 92, "series": ["The resistance of grain boundaries in WC (WC type): twins by 180° about the boundary's normal", "The resistance of the (21-34) twin boundary in WC type conductors"], "method": "Landauer transmission at zero bias between two semi-infinite perfect crystals, from plane-wave PAW DFT in our DFT code, in r²SCAN, PBEsol, LAK (the meta-GGA of Lebeda, Aschebrock and Kümmel) and PBEsol+SOC (with spin–orbit coupling), all on one structure. The junction's potential comes from a slab of 242 atoms, with about 25 Å or more of each crystal, k-points that span 57 Å or more, Fermi–Dirac occupations at 300 K and no search for lower electronic states. Each crystal's potential comes from a bulk run of its own. The plane waves fade out smoothly around 390 eV in r²SCAN, 390 eV in PBEsol, 570 eV in LAK and 390 eV in PBEsol+SOC. The conductance per area, G, is averaged over the electrons' energies at 300 K, with the atoms at rest, and is summed over 1,147 inequivalent k-points in r²SCAN, which the program refined. With G₁ and G₂ the perfect crystals' ballistic conductances, the specific resistance is 1/G − (1/G₁ + 1/G₂)/2, a formula that takes the arriving electrons' directions to be randomised. 1 fΩ m² is 10⁻¹⁵ Ω m². In r²SCAN, PBEsol, LAK and PBEsol+SOC we left out the program's second self-consistent run, at 300 K and on refined k-points.", "structure_found_by": "The clean boundary is flat, ordered and at 0 K. 2,058 trials on interatomic potentials, ranked by the learned potential PET-MAD, proposed its forms, at the crystal's own composition. r²SCAN relaxed the best in a periodic bicrystal, whose boundaries are about 13 Å apart, and this is the lowest that ended soundly, or the simplest that ties with it. It was then set between two perfect crystals at r²SCAN's lattice, which were held at the offset of that bicrystal's grains, and r²SCAN relaxed the 19 Å between them again, in a slab with about 7 Å or more of each.", "tests": "On 15 ordered grain boundaries in 11 conductors, 25 Å of each crystal in the slab changed the resistance by at most 0.5%. Relaxing a region about 10 Å thicker around each of those boundaries changed its resistance by at most 2%. As a second code, SIESTA with TBtrans repeated 200 of our smaller ordered boundaries in PBEsol, on the same structures and by the same formula. Of those, 95 had a guest, and 183 were drawn at random. It gave no result on 2 more. Our DFT code's whole resistance differed from SIESTA's by a median 1.3%, and by at most 20%.", "lab_check": "We found no usable measurement of the resistance of a boundary or fault in such a compound. On elemental metals' clean boundaries this method missed its lab check, as in earlier studies, since real polycrystals resisted up to several times as much.", "results": {"r²SCAN": {"specific_resistance_fOhm_m2": 9.33, "conductance_per_fOhm_m2": 0.07623, "perfect_crystal's_ballistic_conductance_per_fOhm_m2": 0.264, "percent_of_channels_reflected": 71.1, "program's_estimate_of_the_k_sum's_error_in_the_conductance_percent": 0.7}, "PBEsol": {"specific_resistance_fOhm_m2": 8.38, "conductance_per_fOhm_m2": 0.08496, "perfect_crystal's_ballistic_conductance_per_fOhm_m2": 0.295, "percent_of_channels_reflected": 71.2, "program's_estimate_of_the_k_sum's_error_in_the_conductance_percent": 0.8}, "LAK": {"specific_resistance_fOhm_m2": 10.0, "conductance_per_fOhm_m2": 0.06758, "perfect_crystal's_ballistic_conductance_per_fOhm_m2": 0.208, "percent_of_channels_reflected": 67.6, "program's_estimate_of_the_k_sum's_error_in_the_conductance_percent": 0.7}, "PBEsol+SOC": {"specific_resistance_fOhm_m2": 8.19, "conductance_per_fOhm_m2": 0.08395, "perfect_crystal's_ballistic_conductance_per_fOhm_m2": 0.269, "percent_of_channels_reflected": 68.7, "program's_estimate_of_the_k_sum's_error_in_the_conductance_percent": 0.8}}, "range_across_methods_as_percent_of_their_mean": 20.1, "resistivity_that_one_such_boundary_across_a_line_every_10_nm_would_add_uOhm_cm": {"r²SCAN": 93.3, "PBEsol": 83.8, "LAK": 100, "PBEsol+SOC": 81.9}, "copper_calculated_likewise": {"boundary": "Σ5 (210)[001] symmetric tilt boundary", "specific_resistance_fOhm_m2": {"r²SCAN": 0.142, "PBEsol": 0.14, "LAK": 0.146}, "this_boundary's_over_that": {"r²SCAN": 66, "PBEsol": 60, "LAK": 68}}, "the_boundary": {"about": "In r²SCAN, for the clean boundary in the periodic bicrystal. A bond joins unlike atoms within 2.75 Å. An atom is disturbed if its neighbours lie, as a root mean square, over a tenth of the shortest bond from their places in either grain.", "lattice_constants_A": [2.913, 2.913, 2.836], "energy_J_m2": 4.12, "excess_volume_A3_per_A2": 0.21, "repeat's_area_A2": 36.6, "the_boundary's_plane_is": "no mirror or glide plane", "disturbed_atoms_per_nm2": 43.7, "net_bonds_missing_per_nm2": 13.7, "shortest_distances_A": {"bicrystal": {"C–C": 1.53, "C–W": 1.98, "W–W": 2.55}, "bulk": {"C–C": 2.84, "C–W": 2.2, "W–W": 2.84}}}, "its_electrons": {"method": "r²SCAN", "percent_reflected_at_0.15_eV_below_the_Fermi_level_at_it_and_0.15_eV_above": [68, 72, 66], "least_and_most_Bader_charge_e": {"between_the_crystals": {"C": [-1.53, -1.08], "W": [1.15, 1.53]}, "in_the_lower_crystal": {"C": -1.49, "W": 1.49}}}, "structure": {"repeat_in_the_plane_A": [[5.7872, 0.0, 0.0], [-1.3895, 6.3281, 0.0]], "lower_crystal": {"fills_the_heights_below_A": 3.26, "vectors_A": [[-5.7872, 0.0, 0.0], [1.3895, -6.3281, 0.0], [2.1989, 1.8234, 0.5689]], "atoms_A": [["W", 1.147, 4.003, 4.303], ["C", 1.918, 4.808, 6.199]]}, "atoms_between_A": [["C", 1.109, 2.018, 3.356], ["W", 4.734, 2.179, 3.736], ["C", 3.307, 3.842, 3.923], ["W", 1.146, 4.003, 4.303], ["C", -0.281, 5.667, 4.492], ["W", 3.345, 5.826, 4.871], ["C", 3.307, 1.162, 5.061], ["W", 1.146, 1.323, 5.441], ["C", -0.282, 2.984, 5.63], ["W", 3.344, 3.146, 6.011], ["C", 1.915, 4.809, 6.2], ["W", -0.244, 4.97, 6.577], ["C", 5.505, 0.304, 6.767], ["W", 3.344, 0.465, 7.148], ["C", 1.919, 2.126, 7.343], ["W", -0.241, 2.291, 7.716], ["C", 4.118, 3.946, 7.901], ["W", 1.943, 4.117, 8.282], ["C", 0.526, 5.778, 8.48], ["W", 4.156, 5.946, 8.841], ["C", 4.124, 1.257, 9.043], ["W", 1.97, 1.433, 9.435], ["C", 0.53, 3.104, 9.634], ["W", 4.167, 3.243, 9.973], ["C", 2.714, 4.926, 10.113], ["W", 0.506, 5.086, 10.626], ["C", 0.534, 0.45, 10.648], ["W", 4.219, 0.551, 11.153], ["C", 2.784, 2.206, 11.302], ["W", 0.627, 2.363, 11.735], ["C", -0.89, 4.016, 11.901], ["W", 2.71, 4.222, 12.084], ["C", 1.472, 5.771, 12.456], ["W", 4.138, 2.39, 13.129], ["C", 5.551, 0.819, 13.184], ["W", 1.813, 0.622, 13.644], ["C", 1.964, 5.215, 13.795], ["W", 4.16, 5.115, 14.157], ["C", -0.299, 3.415, 14.485], ["W", 1.809, 3.27, 14.714], ["C", 3.254, 1.619, 14.947], ["W", 5.439, 1.474, 15.356], ["C", -0.279, 6.155, 15.506], ["W", 1.88, 5.958, 15.862], ["C", 3.288, 4.32, 16.048], ["W", -0.34, 4.147, 16.47], ["C", 1.08, 2.481, 16.659], ["W", 3.238, 2.321, 17.02], ["C", 4.671, 0.66, 17.22], ["W", 1.055, 0.501, 17.605], ["C", 1.099, 5.167, 17.78], ["W", 3.247, 5.004, 18.157], ["C", 4.673, 3.343, 18.352], ["W", 1.049, 3.185, 18.737], ["C", 2.477, 1.524, 18.92], ["W", 4.637, 1.359, 19.304], ["C", -1.112, 6.025, 19.491], ["W", 1.053, 5.864, 19.873], ["C", 2.479, 4.203, 20.061], ["W", 4.638, 4.041, 20.44], ["C", 0.279, 2.378, 20.63], ["W", 2.44, 2.219, 21.011], ["C", 3.868, 0.554, 21.199], ["W", 0.241, 0.394, 21.578], ["C", 0.28, 5.059, 21.766], ["W", 2.441, 4.898, 22.147]], "upper_crystal": {"fills_the_heights_above_A": 22.243, "vectors_A": [[5.7872, 0.0, 0.0], [-1.3895, 6.3281, 0.0], [-2.1989, -1.8234, 0.5689]], "atoms_A": [["W", 3.251, 2.325, 17.028], ["C", 2.48, 1.52, 18.924]]}}, "run_times": ["r²SCAN relaxation between two leads, in our DFT code (116 atoms): 109 s on 32 vCPUs (AMD EPYC).", "r²SCAN transmission in our DFT code (242 atoms): 268 s on one H100.", "PBEsol transmission in our DFT code (242 atoms): 254 s on one H100.", "LAK transmission in our DFT code (242 atoms): 326 s on one H100.", "PBEsol+SOC transmission in our DFT code (242 atoms): 1,615 s on one H100."]}